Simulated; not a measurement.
{"formula": "LiMoO2(AsO4)", "space_group": "Pna2_1", "property": "elastic stiffness", "method": {"name": "r²SCAN, from the stresses under strains of about 1% with the atoms relaxed, at 0 K", "program": "dft", "known_error": "In our tests of r²SCAN on semiconductors and insulators without moments, the bulk modulus was typically 6% from the measured one (167 crystals), and the shear modulus 4%, mostly too high (57)."}, "notes": ["The constants are the independent ones, in Voigt's notation, with x along a and y in the plane of a and b.", "The first three moduli are a polycrystal's, as Hill's means of Reuss's and Voigt's bounds, and they give the sound speeds and the Debye temperature. The hydrostatic bulk modulus is a single crystal's, in the limit of zero pressure. The minimum conductivity is Cahill's estimate of what vibrations alone would carry in the same solid fully disordered, at high temperature, and isn't the crystal's.", "An elastically stable crystal can still have unstable vibrations.", "The remaining notes are on the crystal's structure and ground state.", "The gap in r²SCAN is typically 20 to 30% too narrow, by our tests."], "values": {"bulk_modulus_GPa": 74.6, "shear_modulus_GPa": 52.4, "young_modulus_GPa": 127, "poisson_ratio": 0.22, "elastically_stable": true, "elastic_constants_GPa": {"C11": 153, "C12": 49.5, "C13": 39.9, "C22": 139, "C23": 36.8, "C33": 130, "C44": 54.0, "C55": 55.6, "C66": 54.2}, "density_g_per_cm3": 4.43, "hydrostatic_bulk_modulus_GPa": 74.3, "bulk_modulus_bounds_GPa": [74.3, 75.0], "shear_modulus_bounds_GPa": [52.3, 52.5], "universal_anisotropy_index": 0.03, "bulk_over_shear_modulus": 1.42, "young_moduli_along_x_y_z_GPa": [129, 119, 115], "linear_compressibilities_along_x_y_z_per_TPa": [3.72, 4.46, 5.29], "longitudinal_sound_speed_km_per_s": 5.71, "transverse_sound_speed_km_per_s": 3.44, "mean_sound_speed_km_per_s": 3.8, "debye_temperature_K": 503, "minimum_lattice_thermal_conductivity_W_per_m_K": 1.4}, "measured": ["Measured: density 4.43 g/cm³ (X-ray density).", "Measured: density 4.35 g/cm³ (directly measured density)."], "structure": {"cell": {"a": 9.387, "b": 4.915, "c": 8.906}, "sites": [["Li", "4a", 0.1218, 0.1035, 0], ["Mo", "4a", 0.1617, 0.1093, 0.3539], ["As", "4a", 0.0512, 0.4006, 0.6729], ["O", "4a", 0.0044, 0.7942, 0.3164], ["O", "4a", 0.0145, 0.2383, 0.5075], ["O", "4a", 0.0229, 0.2895, 0.179], ["O", "4a", 0.2334, 0.4438, 0.6798], ["O", "4a", 0.2458, 0.9049, 0.8556], ["O", "4a", 0.2503, 0.9203, 0.4827]], "relaxed_in": "r²SCAN", "starting_structure": "a measured one from the Crystallography Open Database"}, "ground_state": {"method": "r²SCAN", "program": "dft", "energy_above_hull_meV_per_atom": 18, "magnetic_order": "none"}, "run_times": {"this_property": ["r²SCAN relaxation in a fixed cell for the elastic constants, 7 runs (36 atoms, 54 k-points): from 47 s (3 steps) to 1.9 min (7 steps) on 16 vCPUs (Intel Xeon), summing to 9.7 min."]}}